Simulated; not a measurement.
{"material": "amorphous Si₈₄Ti₁₆ oxide", "nominal_atomic_percent": {"O": 66.67, "Si": 28.0, "Ti": 5.33}, "how_its_cells_were_made": "The learned potential PET-MAD-S 1.6 cooled 6 melts of about 100 atoms (starting temperature 4100 to 4500 K) at 90 to 98 K/ps, with its pressure corrected to DFT's, to 45% of their starting temperature, and then to 300 K in a few ps. VASP, in r²SCAN+rVV10 without spin, then relaxed each glass's atoms and volume at 0 K. Springs kept the hot anions from pairing. So fast a quench leaves more disorder than a real glass has, and the composition may really crystallise or unmix.", "cell": "Number 3 of 6. One cell's values scatter about the glass's.", "atoms_in_the_cell": {"O": 66, "Si": 28, "Ti": 5}, "structure": {"method": "A learned potential's quench, last relaxed in r²SCAN+rVV10 by our DFT code.", "cubic_cell_side_angstrom": 11.284, "positions_angstrom": {"O": [[8.99, 2.84, 4.68], [2.1, 5.38, 5.21], [8.63, 6.33, 7.22], [2.69, 4.44, 2.82], [4.98, 1.24, 10.75], [10.39, 0.11, 8.39], [8.48, 8.11, 0.37], [8.55, 8.26, 3.14], [5.21, 5.75, 10.12], [1.41, 9.82, 7.15], [10.54, 9.08, 9.07], [10.45, 1.25, 0.58], [2.64, 5.39, 7.7], [6.94, 7.56, 8.85], [6.31, 9.91, 1.33], [9.1, 10.61, 1.69], [7.34, 0.88, 6.28], [10.13, 7.46, 5.53], [8.12, 9.76, 8.05], [1.63, 1.04, 7.64], [7.3, 3.22, 2.76], [3.71, 8.75, 5.34], [3.61, 3.44, 0.47], [3.2, 6.05, 0.38], [6.19, 3.08, 7.01], [1.75, 10.05, 10.1], [5.29, 7.64, 0.66], [7.31, 4.92, 9.06], [1.57, 2.35, 1.33], [4.62, 8.84, 2.93], [0.77, 3.67, 8.28], [7.01, 0.74, 3.61], [3.55, 9.61, 0.69], [7.15, 1.41, 8.84], [11.19, 2.37, 6.17], [1.14, 4.87, 0.86], [9.01, 5.16, 3.26], [2.51, 3.11, 6.4], [4.56, 4.75, 5.91], [3.75, 10.98, 6.7], [5.73, 10.42, 5.09], [6.13, 3.5, 11.13], [3.53, 7.96, 9.99], [6.17, 10.06, 9.72], [9.21, 6.53, 9.74], [8.83, 2.81, 7.3], [0.47, 0.57, 2.79], [7.05, 4.61, 4.99], [0.47, 5.86, 3.28], [8.86, 10.77, 10.38], [8.36, 10.16, 5.06], [10.15, 4.74, 5.88], [1.18, 5.86, 9.82], [10.69, 3.14, 2.39], [5.2, 1.97, 1.94], [2.76, 7.12, 3.4], [0.07, 6.21, 7.56], [10.1, 6.02, 0.86], [1.62, 0.22, 5.11], [5.41, 2.63, 4.5], [2.17, 9.72, 3.33], [1.42, 7.83, 0.27], [5.56, 9.12, 7.32], [11.01, 9.79, 4.16], [7.66, 1.17, 0.39], [7.52, 5.65, 0.27]], "Si": [[0.12, 1.8, 1.8], [6.22, 2.09, 3.18], [1.18, 2.55, 7.16], [4.96, 2.54, 0.44], [3.27, 8.6, 3.77], [2.52, 8.91, 10.9], [4.36, 6.86, 10.88], [2.03, 5.7, 3.65], [5.8, 3.76, 5.6], [6.54, 4.91, 10.49], [8.85, 6.58, 0.03], [1.63, 6.22, 0.02], [6.66, 9.12, 8.5], [9.08, 0.39, 0.47], [9.38, 10.25, 8.94], [10.1, 6.21, 6.54], [0.99, 10.73, 3.82], [8.01, 6.34, 8.67], [2.32, 3.78, 1.37], [8.12, 4.0, 3.91], [2.15, 11.16, 6.58], [9.79, 3.18, 6.05], [7.13, 11.21, 5.01], [7.39, 2.05, 7.38], [4.7, 9.78, 6.13], [3.01, 4.65, 6.31], [1.14, 5.29, 8.34], [4.93, 9.06, 1.37]], "Ti": [[10.53, 4.98, 2.29], [9.52, 8.87, 4.54], [0.58, 10.26, 8.69], [6.57, 0.5, 10.3], [8.0, 9.19, 1.7]]}}, "density": {"method": "The volume that VASP's r²SCAN+rVV10 gave after the learned potential's quench.", "known_error": "It was 4% from the measured density (root mean square) in 45 oxide glasses and dense films.", "g_per_cm3": 2.41}, "thermal_conductivity": {"method": "Calculated by the harmonic theory of Allen and Feldman, in r²SCAN+rVV10 without spin, by our plane-wave PAW DFT code. That relaxed the cell's atoms again at its volume, to 0.003 eV/Å, and found its force constants by perturbation theory, at 500 eV and Γ. They were interpolated to 4×4×4 wavevectors, with the long-ranged forces of the Born charges. A mode's diffusivity sums its couplings to the others by the heat flux, and we gave that sum's delta function a Gaussian's standard deviation of 1.5 meV, which is four spacings of the lower half of the modes. The modes have Bose–Einstein statistics, and the structure is frozen at every temperature. Anharmonicity, the long free paths of sound waves, any electrons' heat and a film's interfaces are left out.", "known_error": "It usually reads low, and it failed its check on films. For about 55 bulk oxide glasses at room temperature, it gave a median 0.8 of the measured value, and 0.65 to 1.1 for eight in ten. About a quarter of those were measured as diffusivities, which we multiplied by our own heat capacities. For 19 oxide and nitride films the median was 0.8 too, but that range was 0.5 to 1.6, and it predicted the changes between one laboratory's films no better than assuming none. In–Zn and In–Ga–Zn oxides read 0.45 to 0.75, and no oxide of Hf or Zr could be checked. Other temperatures are nearly unchecked, and the cold values can be much lower still, as Si₃N₄'s was at 100 K.", "at_300_k_w_per_m_k": 0.875, "along_x_y_and_z_at_300_k_w_per_m_k": [0.996, 0.791, 0.838], "by_temperature_w_per_m_k": {"100 K": 0.46, "150 K": 0.623, "200 K": 0.733, "250 K": 0.814, "300 K": 0.875, "400 K": 0.961, "500 K": 1.02, "600 K": 1.05}}, "dielectric_response": {"method": "Perturbation theory in r²SCAN+rVV10 by our DFT code, on a shifted 2×2×2 mesh, with the ions' part from the harmonic modes at Γ. One soft mode can dominate that part in a cell.", "known_error": "These weren't themselves checked against measurements. In 356 oxide cells both constants were a median 2% above those of a method in VASP, whose static constant erred by about 25% against measured oxides. That one was 1.6 to 1.8 times too high for five of nine films with much La or Zr, and only 0.4 to 0.6 of the four highest measured constants, those of Nb₂O₅, SrTa₂O₆, LaLuO₃ and a bismuth borate.", "electronic_dielectric_constant": 2.41, "static_dielectric_constant": 4.62, "mean_born_charges_e": {"O": -1.7, "Si": 3.34, "Ti": 3.72}}, "run_times": ["r²SCAN+rVV10 relaxation, perturbation theory with a field and Allen–Feldman sums in our DFT code (99 atoms): 432 s on 16 vCPUs (AMD EPYC)."]}